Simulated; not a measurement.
{"property": "how strain changes a hop's barrier", "host": "SiGe ordered as zinc blende", "formula": "SiGe", "defect": "an interstitial Sb", "symbol": "Sb_i", "method": "Plane-wave PAW DFT, in a supercell of 256 sites with one k-point away from Γ, Gaussian smearing of 0.01 eV and no symmetry, at 0 K and without vibrations, dispersion or spin–orbit coupling. The starts are the lowest form and the highest saddle of the lowest path for long-range travel that a search with elastic bands had found in r²SCAN, without strain and with an older build. r²SCAN relaxed the atoms to 0.005 eV/Å without strain, and to 0.01 at each strain of the series. The saddle, to twice those forces, came from a minimum-mode search that tested its curvature and order once but not its ends, and was mostly followed by relaxations across that mode and our own Newton steps along it. HSE06 and PBEsol each moved the atoms again, without strain. Each method has its own lattice and elastic constants, and its cutoff's middle is 450 eV in r²SCAN, 390 eV in HSE06 and 390 eV in PBEsol. Each relaxed cell was searched for lower electronic states. A strained one starts from the unstrained structure and magnetic order, so another form may come lower under strain. Dipoles come from the stress less the perfect supercell's, averaged over the defect's own symmetry. Charged formation energies have Kumagai and Oba's correction, with r²SCAN's static permittivity and its slope in the strain. Their dipoles take the band edge's own slope, in place of the program's estimated offset. A barrier is a plain difference of energies.", "known_error": "This kind missed its check against measurements. The main methods missed five measured migration volumes, all small, by 93% of their mean size on average. Only one was in a host with a gap, germanium, where r²SCAN has the right sign but over twice the size. No saddle's anisotropy was checked. A migration volume can depend on the supercell's size, mostly in oxides and Ge. In r²SCAN a larger supercell changed 13 of 77 migration volumes by over 10% and 0.5 Å³, with a median of 19% among those. Ten of them were among the 32 in oxides, and two among the five in Ge.", "definitions": "Strain and stress are positive in tension. The conventional cell's a lies along x and its b in the plane of x and y, and tensors are listed as xx, yy, zz, yz, xz and xy. The elastic dipole is minus the formation energy's slope in the strain, with the atoms' chemical potentials fixed. The relaxation volume is that energy's slope in the pressure, where 1 Å³ is 6.24 meV/GPa. It's the crystal's change of volume at a fixed number of sites. An atom's listed neighbours are only its nearest, and may leave out bonds that are over about a tenth longer. A charged defect's values depend on where its electrons go, and have the Fermi level tied to the valence band's top unless they name the conduction band. Where a strain splits either edge, dipoles and slopes take its mean. The barrier is the saddle's energy over the lowest form's, which needn't lie beside it, and leaves out the defect's formation. The migration dipole is the saddle's less the mean over the lowest form's orientations, and a positive migration volume means that pressure raises the barrier. Under biaxial strain the crystal is a film on the named plane with a free face, and under uniaxial stress a bar along the named direction with free sides, both by linear elasticity. Slopes are for the printed orientation under each equivalent plane or direction. The series takes at each sign the one that lowers the energy most, as if the defect could turn, and does so for the form and the saddle separately, so it gives the easiest copy of this hop, which needn't be enough for long-range travel. The barrier's slopes hold only while a strain splits the lowest form's orientations by less than kT.", "notes": ["Another path's top lay within 0.15 eV of this saddle, and could come lower under strain.", "This charge needn't be the stable one at a given Fermi level.", "The series changes the barrier by more than the margin at which the search met another saddle on this path and another form. No such rival was strained, so at the larger strains this needn't be the barrier to travel.", "Without strain, one such path runs only within one plane, or any equivalent one, and the search found none as low that spreads further."], "host_crystal": {"space_group": "F-43m", "a_b_c_Å": {"r²SCAN": [5.547, 5.547, 5.547], "HSE06": [5.551, 5.551, 5.551], "PBEsol": [5.54, 5.54, 5.54]}, "volume_per_atom_Å3": {"r²SCAN": 21.33, "HSE06": 21.38, "PBEsol": 21.25}, "bulk_modulus_GPa": {"r²SCAN": 84, "HSE06": 85, "PBEsol": 81}, "elastic_constants_in_r²SCAN_GPa": {"C11": 149, "C12": 52, "C44": 77}, "band_gap_eV": {"r²SCAN": 0.77, "HSE06": 1.1, "PBEsol": 0.46}, "gap_under_pressure_meV_per_GPa": {"r²SCAN": -17.5, "HSE06": -17.6, "PBEsol": -19.4}}, "lowest_form": {"charge": -1, "net_spin_μB": 0, "structure_in_r²SCAN": {"point_group_within_0.04_Å": "m", "in_words": "One Sb lies between the sites, with 1 Si at 2.44 Å, 1 Ge at 2.55 Å and 2 Si at 2.85 Å. One Si lies between the sites, with 1 Si at 2.34 Å, 2 Ge at 2.35 Å and 1 Sb at 2.44 Å. One Ge lies between the sites, with 1 Si at 2.31 Å, 1 Ge at 2.49 Å and 2 Si at 2.50 Å. A site of Si, which in the perfect crystal has 4 neighbours at a mean 2.40 Å, is empty, with 3 Ge at 2.67 to 2.79 Å from its middle. A site of Ge, which in the perfect crystal has 4 neighbours at a mean 2.40 Å, is empty, with 3 Si at 2.29 to 2.33 Å from its middle. The host's other largest moves are Si by 1.06 Å, Ge by 0.39 Å, Ge by 0.30 Å and Ge by 0.30 Å.", "nearest_atoms_Å": ["Si 0.36 -0.36 1.62", "Sb 0.70 -0.70 -0.77", "Ge -1.47 1.47 -0.92", "Si -1.88 -0.75 -1.99", "Si 0.75 1.88 -1.99", "Si -1.29 1.29 1.38", "Ge 2.36 0.61 2.38", "Ge -0.61 -2.36 2.38", "Ge -3.23 3.23 -0.95", "Ge 2.50 -2.50 -0.91"]}, "Bader_charges_and_volumes_in_r²SCAN": "Sb -0.28 e and 27.7 Å³; Si +0.28 e and 17.5 Å³; Ge -0.29 e and 21.0 Å³; the perfect host's Ge -0.35 e and 23.4 Å³; the perfect host's Si +0.35 e and 19.2 Å³", "elastic_dipole_eV": {"r²SCAN": [6.3, 6.3, 30.1, -2.7, 2.7, 0.2], "HSE06": [5.9, 5.9, 29.1, -3.0, 3.0, 0.2], "PBEsol": [5.2, 5.2, 25.9, -2.6, 2.6, 0.0]}, "relaxation_volume_Å3": {"r²SCAN": 27.1, "HSE06": 25.7, "PBEsol": 24.0}, "relaxation_volume_with_the_Fermi_level_at_the_conduction_band_Å3": {"r²SCAN": 29.9, "HSE06": 28.5, "PBEsol": 27.1}}, "saddle": {"charge": -1, "net_spin_μB": 0, "structure_in_r²SCAN": {"point_group_within_0.04_Å": "1", "in_words": "One Sb lies between the sites, with 3 Si at 2.51 to 2.60 Å and 1 Ge at 2.88 Å. One Si lies between the sites, with 2 Ge at 2.29 to 2.40 Å and 1 Si at 2.52 Å. One Ge lies between the sites, with 1 Si at 2.29 Å, 2 Ge at 2.40 to 2.49 Å and 1 Si at 2.45 Å. A site of Si, which in the perfect crystal has 4 neighbours at a mean 2.40 Å, is empty, with 3 Ge at 2.54 to 2.63 Å from its middle. A site of Ge, which in the perfect crystal has 4 neighbours at a mean 2.40 Å, is empty, with 3 Si at 2.38 to 2.65 Å from its middle. The host's other largest moves are Si by 0.75 Å.", "nearest_atoms_Å": ["Si 0.14 1.38 0.36", "Ge 0.36 0.01 -1.46", "Sb -1.10 -1.44 1.21", "Si -1.38 -1.70 -1.27", "Ge 2.37 2.18 0.80", "Ge 2.46 -0.80 -2.30", "Ge -0.48 2.17 -2.37", "Si -1.70 0.95 2.04", "Si 1.12 -2.21 2.17", "Ge -3.10 -3.40 0.55"]}, "Bader_charges_and_volumes_in_r²SCAN": "Sb -0.12 e and 26.3 Å³; Si +0.18 e and 18.8 Å³; Ge -0.31 e and 21.5 Å³", "elastic_dipole_eV": {"r²SCAN": [8.8, 15.5, 22.1, 3.5, 0.8, -1.5], "HSE06": [8.7, 15.0, 21.6, 3.3, 0.6, -1.2], "PBEsol": [7.3, 13.7, 19.7, 3.0, -0.1, -0.8]}, "relaxation_volume_Å3": {"r²SCAN": 29.3, "HSE06": 28.4, "PBEsol": 26.8}, "relaxation_volume_with_the_Fermi_level_at_the_conduction_band_Å3": {"r²SCAN": 32.1, "HSE06": 31.2, "PBEsol": 29.9}}, "hop": {"largest_moves_between_its_ends": "Si by (0.1, -1.2, 1.1) Å, Sb by (-0.4, -0.8, -0.8) Å and Si by (0.5, 0.5, -0.8) Å", "barrier_eV": {"r²SCAN": 0.93, "HSE06": 0.93, "PBEsol": 0.74}, "migration_dipole_eV": {"r²SCAN": [-5.5, 1.2, 7.9, 3.5, 0.8, -1.5], "HSE06": [-4.9, 1.3, 7.9, 3.3, 0.6, -1.2], "PBEsol": [-4.8, 1.6, 7.6, 3.0, -0.1, -0.8]}, "migration_volume_Å3": {"r²SCAN": 2.2, "HSE06": 2.7, "PBEsol": 2.9}, "slopes_of_the_barrier": {"meV_per_%_of_biaxial_strain": {"(0 0 1)": {"r²SCAN": 98, "HSE06": 92, "PBEsol": 89}, "(0 1 0)": {"r²SCAN": -15, "HSE06": -20, "PBEsol": -16}, "(1 0 0)": {"r²SCAN": -129, "HSE06": -128, "PBEsol": -128}}, "meV_per_%_of_strain_under_uniaxial_stress": {"[1 1 0]": {"r²SCAN": 63, "HSE06": 57, "PBEsol": 51}, "[1 -1 0]": {"r²SCAN": 32, "HSE06": 32, "PBEsol": 35}, "[1 0 -1]": {"r²SCAN": 1, "HSE06": -4, "PBEsol": -9}, "[0 1 1]": {"r²SCAN": -98, "HSE06": -96, "PBEsol": -92}, "[0 1 -1]": {"r²SCAN": -26, "HSE06": -27, "PBEsol": -31}, "[1 0 1]": {"r²SCAN": -15, "HSE06": -16, "PBEsol": -6}}}, "classical_rates_with_an_assumed_prefactor_of_1e13_per_s": {"at_400_°C": {"log10_of_hops_per_s": {"r²SCAN": 6.0, "HSE06": 6.0, "PBEsol": 7.5}, "factor_at_1_GPa_of_pressure": {"r²SCAN": 0.79, "HSE06": 0.75, "PBEsol": 0.73}, "range_of_the_methods_in_decades": 1.5}, "at_1000_°C": {"log10_of_hops_per_s": {"r²SCAN": 9.3, "HSE06": 9.3, "PBEsol": 10.1}, "factor_at_1_GPa_of_pressure": {"r²SCAN": 0.88, "HSE06": 0.86, "PBEsol": 0.85}, "range_of_the_methods_in_decades": 0.8}}}, "agreement_of_the_methods": "Each of the defect's volumes and slopes has 3 methods. Of the 14 that aren't close to zero, they differ on the sign of 1 (the uniaxial slope for the barrier on [1 0 -1]), and their range is a median 11% of the largest size.", "series_in_r²SCAN": {"hydrostatic_pressure": {"volume_change_%": [-1.5, 0.0, 1.5], "pressure_GPa": [1.31, 0.0, -1.22], "lowest_form": {"mean_distance_from_Sb_to_its_1_nearest_Si_Å": [2.431, 2.437, 2.443]}, "saddle": {"mean_distance_from_Sb_to_its_3_nearest_Si_Å": [2.54, 2.548, 2.555]}, "barrier_eV": [0.951, 0.933, 0.916]}, "biaxial_strain_on_(0 0 1)_unless_another_is_named": {"strain_%": [-2.0, -1.0, 0.0, 1.0, 2.0], "stress_GPa": [-3.53, -1.7, 0.0, 1.59, 3.07], "volume_change_per_unit_strain": 1.3, "lowest_form": {"plane": ["(0 0 1)", "(0 0 1)", null, "(0 1 0)", "(0 1 0)"], "mean_distance_from_Sb_to_its_1_nearest_Si_Å": [2.433, 2.434, 2.437, 2.444, 2.453]}, "saddle": {"plane": ["(0 0 1)", "(0 0 1)", null, "(1 0 0)", "(1 0 0)"], "mean_distance_from_Sb_to_its_3_nearest_Si_Å": [2.53, 2.538, 2.548, 2.553, 2.562]}, "barrier_eV": [1.234, 1.093, 0.933, 0.946, 0.97]}, "uniaxial_stress_along_[1 1 0]_unless_another_is_named": {"strain_%": [-1.0, 0.0, 1.0], "stress_GPa": [-1.63, 0.0, 1.55], "volume_change_per_unit_strain": 0.63, "lowest_form": {"direction": ["[1 -1 0]", null, "[0 1 -1]"], "mean_distance_from_Sb_to_its_1_nearest_Si_Å": [2.436, 2.437, 2.438]}, "saddle": {"direction": ["[1 1 0]", null, "[0 1 1]"], "mean_distance_from_Sb_to_its_3_nearest_Si_Å": [2.549, 2.548, 2.554]}, "barrier_eV": [0.989, 0.933, 0.929]}}, "run_times": ["r²SCAN relaxation and search for lower states of the perfect supercell, in the DFT code (256 atoms): 131 s on 32 vCPUs (AMD EPYC).", "r²SCAN relaxation and search for lower states, in the DFT code (257 atoms): 235 s on 32 vCPUs (Intel Xeon).", "r²SCAN relaxations and searches for lower states under strain of the perfect supercell, in the DFT code, 8 runs (256 atoms): 213 to 484 s each on 32 vCPUs (AMD EPYC).", "r²SCAN relaxations and searches for lower states under strain, in the DFT code (257 atoms): 1,741 s on 32 vCPUs (Intel Xeon).", "r²SCAN saddle search and search for lower states, in the DFT code (257 atoms): 889 s on 32 vCPUs (AMD EPYC).", "r²SCAN saddle searches and searches for lower states under strain, in the DFT code (257 atoms): 3,517 s on 32 vCPUs (AMD EPYC).", "HSE06 relaxation and search for lower states of the perfect supercell, in the DFT code (256 atoms): 55 s on one H200.", "HSE06 relaxation and search for lower states, in the DFT code (257 atoms): 2,218 s on 32 vCPUs (AMD EPYC).", "HSE06 saddle search and search for lower states, in the DFT code (257 atoms): 5,520 s on 32 vCPUs (Intel Xeon).", "PBEsol relaxation and search for lower states of the perfect supercell, in the DFT code (256 atoms): 169 s on 16 vCPUs (AMD EPYC).", "PBEsol relaxation and search for lower states, in the DFT code (257 atoms): 402 s on 16 vCPUs (Intel Xeon 6975P-C).", "PBEsol saddle search and search for lower states, in the DFT code (257 atoms): 519 s on 16 vCPUs (Intel Xeon 6975P-C)."]}